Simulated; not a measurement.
{"material": "amorphous Ta₆₆Bi₁₄La₁₂Zr₈ oxide", "nominal_atomic_percent": {"Bi": 4.38, "La": 3.75, "O": 68.75, "Ta": 20.62, "Zr": 2.5}, "how_its_cells_were_made": "The learned potential PET-MAD-S 1.6 cooled 6 melts of about 101 atoms (starting temperature 4300 to 4500 K) at 94 to 99 K/ps, with its pressure corrected to DFT's, to 45% of their starting temperature, and then to 300 K in a few ps. VASP, in r²SCAN+rVV10 without spin, then relaxed each glass's atoms and volume at 0 K. Springs kept the hot anions from pairing. So fast a quench leaves more disorder than a real glass has, and the composition may really crystallise or unmix.", "cell": "Number 6 of 6. One cell's values scatter about the glass's.", "atoms_in_the_cell": {"Bi": 4, "La": 4, "O": 71, "Ta": 22, "Zr": 2}, "structure": {"method": "A learned potential's quench, last relaxed in r²SCAN+rVV10 by our DFT code.", "cubic_cell_side_angstrom": 11.354, "positions_angstrom": {"Bi": [[10.87, 1.27, 4.16], [7.88, 4.0, 9.67], [2.18, 7.97, 3.94], [7.9, 10.96, 0.48]], "La": [[7.59, 9.09, 6.74], [2.35, 7.13, 10.7], [3.67, 9.54, 6.85], [7.8, 5.57, 4.57]], "O": [[3.88, 1.85, 10.86], [0.34, 1.38, 7.28], [8.14, 0.04, 9.67], [6.42, 2.18, 10.1], [9.46, 1.57, 6.09], [10.25, 2.01, 2.19], [5.77, 2.01, 7.32], [4.47, 6.62, 9.91], [7.02, 4.54, 2.42], [7.49, 0.18, 7.12], [5.63, 8.27, 7.84], [9.54, 4.8, 8.47], [3.24, 0.54, 6.61], [1.61, 1.14, 3.39], [5.86, 4.45, 8.5], [3.86, 8.88, 2.41], [8.19, 2.3, 8.2], [5.95, 4.21, 0.09], [7.15, 6.49, 9.62], [6.48, 9.93, 2.38], [1.32, 7.89, 6.0], [10.03, 8.11, 2.36], [9.58, 10.52, 2.39], [3.49, 5.61, 1.04], [7.07, 2.02, 1.59], [2.41, 0.03, 9.48], [2.98, 2.73, 8.19], [5.81, 7.04, 1.31], [4.41, 3.78, 5.68], [3.89, 7.63, 5.29], [11.03, 7.53, 7.93], [9.44, 9.36, 11.31], [6.42, 1.38, 4.74], [2.37, 5.55, 5.35], [4.44, 0.21, 3.25], [4.25, 3.33, 1.72], [6.9, 9.05, 11.26], [1.62, 5.65, 9.1], [8.03, 10.57, 4.5], [0.13, 3.14, 4.76], [8.63, 8.54, 8.83], [4.96, 5.57, 3.54], [0.98, 5.35, 0.78], [9.99, 10.31, 7.48], [10.48, 9.19, 5.15], [7.44, 3.92, 6.16], [5.11, 11.12, 9.09], [9.51, 4.86, 2.3], [1.34, 10.29, 7.41], [5.95, 6.14, 6.22], [9.39, 6.59, 11.26], [7.93, 7.92, 4.21], [4.17, 9.3, 11.11], [1.24, 2.7, 0.55], [1.85, 4.2, 3.16], [5.59, 9.98, 5.44], [10.01, 5.33, 5.32], [9.26, 2.94, 0.22], [11.18, 0.03, 0.47], [0.5, 5.27, 6.77], [1.03, 9.83, 2.52], [3.84, 5.58, 7.46], [2.79, 11.2, 1.02], [2.55, 9.97, 4.59], [2.55, 7.95, 8.34], [0.26, 6.22, 3.43], [8.5, 6.89, 6.68], [0.46, 8.05, 0.51], [8.51, 2.74, 4.02], [10.73, 1.66, 9.74], [5.56, 0.24, 0.4]], "Ta": [[2.29, 4.09, 1.45], [6.64, 0.78, 8.74], [9.18, 9.2, 3.79], [6.09, 11.02, 4.05], [5.46, 2.31, 0.46], [0.03, 9.13, 6.91], [2.02, 6.37, 7.48], [10.93, 1.89, 0.22], [5.37, 5.2, 1.63], [3.8, 11.25, 10.79], [7.65, 2.14, 6.0], [2.6, 11.04, 2.97], [10.96, 9.6, 1.23], [8.29, 7.91, 10.45], [5.58, 6.5, 8.51], [10.02, 5.98, 7.2], [2.06, 1.02, 7.87], [4.39, 5.78, 5.31], [8.56, 3.18, 2.2], [0.57, 4.92, 4.75], [5.29, 8.86, 1.26], [4.58, 3.44, 7.47]], "Zr": [[9.8, 0.91, 8.02], [10.68, 6.3, 1.49]]}}, "density": {"method": "The volume that VASP's r²SCAN+rVV10 gave after the learned potential's quench.", "known_error": "It was 4% from the measured density (root mean square) in 45 oxide glasses and dense films.", "g_per_cm3": 7.59}, "thermal_conductivity": {"method": "Calculated by the harmonic theory of Allen and Feldman, in r²SCAN+rVV10 without spin, by our plane-wave PAW DFT code. That relaxed the cell's atoms again at its volume, to 0.003 eV/Å, and found its force constants by perturbation theory, at 500 eV and Γ. They were interpolated to 4×4×4 wavevectors, with the long-ranged forces of the Born charges. A mode's diffusivity sums its couplings to the others by the heat flux, and we gave that sum's delta function a Gaussian's standard deviation of 0.98 meV, which is four spacings of the lower half of the modes. The modes have Bose–Einstein statistics, and the structure is frozen at every temperature. Anharmonicity, the long free paths of sound waves, any electrons' heat and a film's interfaces are left out.", "known_error": "It usually reads low, and it failed its check on films. For about 55 bulk oxide glasses at room temperature, it gave a median 0.8 of the measured value, and 0.65 to 1.1 for eight in ten. About a quarter of those were measured as diffusivities, which we multiplied by our own heat capacities. For 19 oxide and nitride films the median was 0.8 too, but that range was 0.5 to 1.6, and it predicted the changes between one laboratory's films no better than assuming none. In–Zn and In–Ga–Zn oxides read 0.45 to 0.75, and no oxide of Hf or Zr could be checked. Other temperatures are nearly unchecked, and the cold values can be much lower still, as Si₃N₄'s was at 100 K.", "cautions": ["Some of these results are doubtful; see the notes after them."], "at_300_k_w_per_m_k": 0.671, "along_x_y_and_z_at_300_k_w_per_m_k": [0.74, 0.612, 0.66], "by_temperature_w_per_m_k": {"100 K": 0.365, "150 K": 0.482, "200 K": 0.566, "250 K": 0.626, "300 K": 0.671, "400 K": 0.729, "500 K": 0.762, "600 K": 0.783}, "notes_on_the_results": {"cautions": ["In this cell, some interpolated modes away from Γ are imaginary, and are left out."]}}, "dielectric_response": {"method": "Perturbation theory in r²SCAN+rVV10 by our DFT code, on a shifted 2×2×2 mesh, with the ions' part from the harmonic modes at Γ. One soft mode can dominate that part in a cell.", "known_error": "These weren't themselves checked against measurements. In 356 oxide cells both constants were a median 2% above those of a method in VASP, whose static constant erred by about 25% against measured oxides. That one was 1.6 to 1.8 times too high for five of nine films with much La or Zr, and only 0.4 to 0.6 of the four highest measured constants, those of Nb₂O₅, SrTa₂O₆, LaLuO₃ and a bismuth borate.", "electronic_dielectric_constant": 4.4, "static_dielectric_constant": 23.6, "mean_born_charges_e": {"Bi": 4.6, "La": 4.51, "O": -2.49, "Ta": 5.85, "Zr": 5.79}}, "run_times": ["r²SCAN+rVV10 relaxation, perturbation theory with a field and Allen–Feldman sums in our DFT code (103 atoms): 683 s on 16 vCPUs (AMD EPYC)."]}